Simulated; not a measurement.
{"formula": "BaPt2Ga5", "space_group": "Immm", "property": "orbital make-up of the electronic states", "method": {"name": "r²SCAN, with Löwdin's projections of the states", "program": "our DFT code", "known_error": "In our tests on 61 crystals, our DFT code and VASP agreed within 0.05 eV on a centre and 1 point on a share nine times in ten, but another choice of orbitals often changes a share by 10 to 60% of itself, and typically moves a centre by 0.1 eV, or by 0.3 for an early metal's d and 0.7 for a metal's p."}, "notes": ["Our DFT code projects the states on free atoms' orbitals, made orthogonal by Löwdin's method, and our own script averages over energy, so counts and shares are approximate.", "A shell's centre is the mean energy of the middle 80% of its filled states, over all its element's atoms, and its marks are the means around their 10% and 90% points. Its count includes its share of the bonds, so a formally empty shell has one too.", "Energies are from the Fermi level, and states are counted down to −12 eV, or −17 for Ba 5p, Ga 4s and Ga 4p. A shell may have gaps between its marks, so its centre is a mean and needn't be a level. Weight in a distant band can pull a mark far out, and the centre too.", "Densities of states are of both spins, and are converged to about 5%, except beside narrow peaks and in dips. Those at the Fermi level are averaged over about 0.1 eV, so beside a steep edge they take in its tail.", "The rest of the states lies in shells that aren't named, such as most elements' outer s, or in no orbital, as between the atoms. Most metals' empty p shells aren't projected on, so their neighbours' counts and shares take in part of that weight.", "The empty d shell of Ba is projected on for the shares, and not for the counts.", "The d shell of Ba is wide enough to take in part of the neighbours' states, so its weight at the Fermi level can be too high.", "These states are calculated without spin–orbit coupling, which would split Ba 5p and Pt 5d."], "values": {"filled_shells": {"Ba 5p": {"electrons_per_atom": 5.9, "centre_eV": -13.45, "lower_mark_eV": -13.6, "upper_mark_eV": -12.2}, "Pt 5d": {"electrons_per_atom": 8.9, "centre_eV": -4.01, "lower_mark_eV": -5.8, "upper_mark_eV": -2.1}, "Ga 4s": {"electrons_per_atom": 1.2, "centre_eV": -6.42, "lower_mark_eV": -9.7, "upper_mark_eV": -1.8}, "Ga 4p": {"electrons_per_atom": 2.1, "centre_eV": -3.61, "lower_mark_eV": -8.7, "upper_mark_eV": -0.6}}, "states_at_the_fermi_level_per_eV_per_atom": 0.27, "mean_states_per_eV_per_atom_in_ranges_from_the_fermi_level": {"−1.5 to 0 eV": 0.43, "−0.3 to 0 eV": 0.3, "0 to 0.3 eV": 0.24, "0 to 1.5 eV": 0.28}, "shares_at_the_fermi_level_percent": {"Ga 4p": 54, "Pt 5d": 17, "Ba 5d": 11, "Ga 4s": 11, "the rest": 8}, "states_at_the_fermi_level_per_eV_per_atom_of_its_element": {"Ba 5d": 0.23, "Pt 5d": 0.18, "Ga 4s": 0.046, "Ga 4p": 0.23}}, "structure": {"cell": {"a": 4.239, "b": 7.229, "c": 10.403}, "sites": [["Ba", "2a", 0, 0, 0], ["Pt", "4j", 0.5, 0, 0.2706], ["Ga", "2d", 0.5, 0, 0.5], ["Ga", "8l", 0, 0.1921, 0.344]], "relaxed_in": "r²SCAN", "starting_structure": "a calculated one from the Alexandria database"}, "ground_state": {"method": "r²SCAN", "program": "our DFT code", "energy_above_hull_meV_per_atom": 3, "magnetic_order": "none"}, "notes_on_the_results": {"notes": ["Within 1.5 eV of the Fermi level the density of states, per eV and atom and averaged over about 0.1 eV, is highest (0.52) at −1.45 eV. Within 1.5 eV of the Fermi level it is lowest (0.23) at +0.20 eV."]}, "run_times": {"this_property": ["Our DFT code, r²SCAN single point with density of states, 2 runs (8 atoms, 10×10×10 k-mesh, 18×18×18 k-mesh for the density of states): 40 to 41 s each on 16 vCPUs (AMD EPYC).", "Of these, the runs added for the analysis of the shells (methods run: r²SCAN) used 11 vCPU-minutes.", "Of these, the runs added for the analysis of the Fermi level (methods run: r²SCAN) used 11 vCPU-minutes.", "A calculation may also rest on runs that weren't added for it."]}}